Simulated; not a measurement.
{"formula": "YIrCu4", "space_group": "F-43m", "property": "orbital make-up of the electronic states", "method": {"name": "r²SCAN, with Löwdin's projections of the states", "program": "our DFT code", "known_error": "In our tests on 61 crystals, our DFT code and VASP agreed within 0.05 eV on a centre and 1 point on a share nine times in ten, but another choice of orbitals often changes a share by 10 to 60% of itself, and typically moves a centre by 0.1 eV, or by 0.3 for an early metal's d and 0.7 for a metal's p."}, "notes": ["Our DFT code projects the states on free atoms' orbitals, made orthogonal by Löwdin's method, and our own script averages over energy, so counts and shares are approximate.", "A shell's centre is the mean energy of the middle 80% of its filled states, over all its element's atoms, and its marks are the means around their 10% and 90% points. Its count includes its share of the bonds, so a formally empty shell has one too.", "Energies are from the Fermi level, and states are counted down to −12 eV, or −17 for Y 4d. A shell may have gaps between its marks, so its centre is a mean and needn't be a level. Weight in a distant band can pull a mark far out, and the centre too.", "Densities of states are of both spins, and are converged to about 5%, except beside narrow peaks and in dips. Those at the Fermi level are averaged over about 0.1 eV, so beside a steep edge they take in its tail.", "The rest of the states lies in shells that aren't named, such as most elements' outer s, or in no orbital, as between the atoms. Most metals' empty p shells aren't projected on, so their neighbours' counts and shares take in part of that weight.", "The d shell of Y is wide enough to take in part of the neighbours' states, so its weight in the filled states and at the Fermi level can be too high.", "These states are calculated without spin–orbit coupling, which would split Ir 5d."], "values": {"filled_shells": {"Y 4d": {"electrons_per_atom": 2.4, "centre_eV": -3.01, "lower_mark_eV": -5.6, "upper_mark_eV": -0.4}, "Ir 5d": {"electrons_per_atom": 8.3, "centre_eV": -2.0, "lower_mark_eV": -4.3, "upper_mark_eV": -0.8}, "Cu 3d": {"electrons_per_atom": 9.7, "centre_eV": -3.2, "lower_mark_eV": -4.5, "upper_mark_eV": -1.8}}, "states_at_the_fermi_level_per_eV_per_atom": 0.68, "mean_states_per_eV_per_atom_in_ranges_from_the_fermi_level": {"−1.5 to 0 eV": 0.97, "−0.3 to 0 eV": 0.52, "0 to 0.3 eV": 0.81, "0 to 1.5 eV": 0.43}, "shares_at_the_fermi_level_percent": {"Y 4d": 32, "Ir 5d": 21, "Cu 3d": 17, "the rest": 30}, "states_at_the_fermi_level_per_eV_per_atom_of_its_element": {"Y 4d": 1.29, "Ir 5d": 0.87, "Cu 3d": 0.17}}, "structure": {"cell": {"a": 6.964}, "sites": [["Y", "4a", 0, 0, 0], ["Ir", "4c", 0.25, 0.25, 0.25], ["Cu", "16e", 0.6239, 0.6239, 0.6239]], "relaxed_in": "r²SCAN", "starting_structure": "a calculated one from the Alexandria database"}, "ground_state": {"method": "r²SCAN", "program": "our DFT code", "energy_above_hull_meV_per_atom": 95, "magnetic_order": "none"}, "notes_on_the_results": {"notes": ["Within 1.5 eV of the Fermi level the density of states, per eV and atom and averaged over about 0.1 eV, is highest (2.59) at −1.25 eV. It stays above half of that from −1.58 to −1.07 eV, which reaches beyond those 1.5 eV. Within 1.5 eV of the Fermi level it is lowest (0.10) at −0.80 eV."]}, "run_times": {"this_property": ["Our DFT code, r²SCAN single point with density of states (6 atoms, 9×9×9 k-mesh, 16×16×16 k-mesh for the density of states): 45 s on 4 vCPUs (Intel Xeon)."]}}